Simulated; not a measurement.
{"formula": "AsP2", "space_group": "C2/m", "property": "optical response and colour of a metal", "method": {"name": "r²SCAN+rVV10", "program": "dft", "known_error": "In our tests on 21 metals, its reflectance near 633 nm missed the measured one by 4 percentage points in the median, but by 19 to 28 in copper, TiN and AuAl₂, and in an earlier test by 38 in VN."}, "notes": ["The spectrum is that of independent particles, without local fields or spin–orbit coupling. The free electrons' damping isn't calculated, but taken as 0.1 eV. The transitions between bands are smeared by 0.1 eV, and their lifetimes, which would smooth peaks and dips, are left out.", "A reflectance is a flat surface's at normal incidence, and the colour is that of its mirror reflection in daylight. They and ε are means over polarisations. The film is free-standing and has that mean ε, and the sunlight is AM1.5G. The sphere is far smaller than the wavelength, and a value for a range is a mean over photon energy. The dip is the lowest clear local minimum from 390 to 750 nm, and its place is only rough.", "The lowest plasmon is taken as the first energy at which ε₁ rises through zero with an ε₂ under 2, or under 5 if that zero is sharp. The strongest peak of energy loss can lie far higher. Over 8 eV ε₁ often grazes zero, so the plasmon can be many eV wide, and another zero could have counted. Its energy hasn't been tested against measurement."], "caution": "Some of these results are doubtful; see the notes after them.", "values": {"unscreened_plasma_energy_of_free_electrons_eV": 3.42, "least_unscreened_plasma_energy_over_polarisations_eV": 0.47, "polarisation_of_plasmon_and_onset": "in the direction in which the crystal conducts best", "lowest_plasmon_eV": 18.17, "interband_onset_eV": null, "reflectance_percent": {"450 nm": 36, "550 nm": 34, "633 nm": 34, "650 nm": 33}, "permittivity_at_633_nm": {"ε1": 9.1, "ε2": 4.4}, "dip_in_reflectance": {"wavelength_nm": 750, "reflectance_percent": 30}, "interband_ε2": {"0.5 eV": 3.3, "0.75 eV": 3.2, "1 eV": 3.9, "1.25 eV": 4.1, "1.5 eV": 3.5, "2 eV": 4.2, "3 eV": 11, "5 eV": 13}, "colour_CIELAB": {"L*": 65, "a*": 1, "b*": -3, "C*": 3}, "sunlight_absorbed_by_an_opaque_piece_percent": 61, "daylight_through_a_10_nm_film_percent": 53, "width_of_hyperbolic_range_eV": 1.14, "absorption_of_a_small_sphere_in_water_um2_per_um3": {"400 to 700 nm": 9.0, "700 to 1350 nm": 6.2}, "mean_interband_ε2_from_800_to_2500_nm": 3.7}, "structure": {"cell": {"a": 13.883, "b": 3.142, "c": 8.013, "beta": 127.44}, "sites": [["As", "4i", 0.111, 0, 0.1006], ["P", "4i", 0.1162, 0, 0.8132], ["P", "4i", 0.4809, 0, 0.618]], "relaxed_in": "r²SCAN+rVV10", "starting_structure": "a calculated one from the Alexandria database"}, "ground_state": {"method": "r²SCAN+rVV10", "program": "dft", "energy_above_hull_meV_per_atom": 123, "magnetic_order": "none"}, "notes_on_the_results": {"notes": ["The free electrons' plasma energy is 3.42 eV (5.8 along b, 1.0 at 10° from a and 0.5 at 48° from c). The plasmon is given for light polarised in the direction in which the crystal conducts best. That polarisation's ε₁ first rises through zero at 1.64 eV, but with an ε₂ of 6.1 that is too damped to count as a plasmon. The lowest zero that is sharp, or has little loss, is the plasmon at 18.17 eV.", "Up to 8 eV, the mean ε₂ of the transitions between bands has local peaks of 4.4 at 1.2 eV and 14 at 5.1 eV. For light polarised in the direction in which the crystal conducts best, the ε₂ of the transitions between bands is already over 1 at 0.3 eV, the lowest energy that is looked at, so no onset is given. A clear window, in which it stays under 1 just above the plasmon, is looked for only where the plasmon lies under 5 eV.", "At 633 nm, by axis, ε is 1.2 + 8.8i along b, 9.4 + 2.2i at 22° from a and 17 + 2.0i at 15° from c. Depending on the polarisation, the reflectance runs from 27 to 38%, a contrast of 11 points.", "Between 0.5 and 5 eV, a small sphere of it in water absorbs with its most prominent peak at 1.50 eV, where its cross-section for each volume is 13 μm² per μm³ and ε is −3.4 + 5.0i for the polarisation that absorbs most. By 5 eV that cross-section has risen further, to 29. The sphere's plasmon needs ε₁ near −3.5 and a small ε₂.", "From 0.3 eV, the lowest energy that is looked at, to 1.44 eV the crystal is hyperbolic: ε₁ is negative for one polarisation and positive for another, and in both larger in size than ε₂. The loss matters least at 0.60 eV, where ε is −79 + 21i along b and 12 + 1.7i at 21° from c. Its upper end is set by the negative ε₁, and just beyond it ε is −5.0 + 5.1i along b.", "Local fields would change ε most for light polarised perpendicular to its layers. Its free electrons move almost only along one direction. Such a metal often opens a gap by a Peierls distortion, which needs a larger cell or less symmetry than the relaxation allows."]}, "run_times": {"this_property": ["r²SCAN+rVV10 single point with independent-particle optics (6 atoms, 432 k-points, 216-point k-mesh for the optics, 66 bands, k·p interpolation between the k-points): 63 s on 4 vCPUs (AMD EPYC)."]}}